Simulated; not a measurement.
{"formula": "ScZr2Pd2", "space_group": "P4/mbm", "property": "plasma frequency and Fermi velocity", "method": {"name": "r²SCAN", "program": "The DFT code and BoltzTraP2 26.3.1", "known_error": "In our tests on 28 metals, its plasma frequencies missed the measured ones by 13% in the median and were mostly too high, most of all in the magnets Fe and FeSn, at 1.7 and 2.6 times the measured."}, "notes": ["BoltzTraP2 interpolated the bands from 273 irreducible k-points. The sums over the Fermi surface are at 300 K, without spin–orbit coupling. The plasma frequency is Drude's, unscreened. All electrons are taken to have one mean free path λ, which isn't calculated. Correlations that make electrons heavier are left out."], "structure": {"cell": {"a": 7.661, "c": 3.378}, "sites": [["Sc", "2a", 0, 0, 0], ["Zr", "4h", 0.1705, 0.6705, 0.5], ["Pd", "4g", 0.3719, 0.8719, 0]], "relaxed_in": "r²SCAN", "starting_structure": "a calculated one from the Alexandria database"}, "values": {"plasma_frequency_eV": 2.68, "rms_fermi_velocity_1e5_m_per_s": 2.43, "resistivity_times_mean_free_path_1e-16_ohm_m2": 17.9, "lowest_plasma_frequency_eV": 2.59, "highest_plasma_frequency_eV": 2.73, "resistivity_times_mean_free_path_along_best_axis_1e-16_ohm_m2": 17.0, "resistivity_times_mean_free_path_along_worst_axis_1e-16_ohm_m2": 19.9}, "ground_state": {"method": "r²SCAN", "program": "dft", "energy_above_hull_meV_per_atom": 87, "magnetic_order": "none"}, "notes_on_the_results": {"notes": ["The plasma frequency is 2.73 eV in the ab plane and 2.59 along c, with a root mean square of 2.68. On their own k-mesh, these sums have 0.93 states per eV and atom at the Fermi level.", "The resistivity times λ is 17.0 × 10⁻¹⁶ Ω m² in the ab plane and 19.9 along c, with a harmonic mean of 17.9."]}, "run_times": {"this_property": ["r²SCAN single point with band energies (10 atoms, 216 k-points, bands at 48 k-points): 32 s on 4 vCPUs (Intel Xeon).", "r²SCAN single point with band energies, 4 runs (10 atoms, 216 k-points): from 12 s (bands at 120 k-points) to 22 s (bands at 320 k-points) on 16 vCPUs (Intel Xeon), summing to 70 s.", "BoltzTraP2, band interpolation and Boltzmann transport, 3 runs (10 atoms): from 3 s (11 bands, 273 irreducible k-points) to 4 s (11 bands, 120 irreducible k-points) on 4 vCPUs (Intel Xeon), summing to 11 s.", "Together these used 22 vCPU-minutes."]}}